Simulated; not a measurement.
{"formula": "Cs6Au3ICl2", "space_group": "C2/m", "property": "Bader charges", "method": {"name": "r²SCAN+rVV10, with Bader's analysis of the density", "program": "our DFT code", "known_error": "In our tests on over 100 crystals, our DFT code's and VASP's mean charges of an element differed by 0.01 e in the median, and by about 0.3 e at most, in perchlorates, where our DFT code's match a calculation with all the electrons."}, "notes": ["A Bader charge is not an oxidation state: in a salt it's usually smaller, and in an alloy it also counts how the atoms share the space.", "Our own script averages the atoms' charges, and gives any maximum of the density on a bond between two like atoms of a non-metal or metalloid to those atoms.", "The values leave out spin–orbit coupling.", "The remaining notes are on the crystal's structure and ground state.", "In our tests on compounds of Rh, Ir, Pd, Pt or Au with oxygen or a halogen, the gap in r²SCAN+rVV10 was typically 30 to 50% narrower than HSE06's, which may itself be too wide."], "structure": {"cell": {"a": 22.117, "b": 5.05, "c": 10.178, "beta": 103.91}, "sites": [["Cs", "4i", 0.1687, 0, 0.0763], ["Cs", "4i", 0.1738, 0, 0.5964], ["Cs", "4i", 0.4928, 0, 0.231], ["Au", "2a", 0, 0, 0], ["Au", "4i", 0.3389, 0, 0.6706], ["I", "2c", 0, 0, 0.5], ["Cl", "4i", 0.3301, 0, 0.163]], "relaxed_in": "r²SCAN+rVV10", "starting_structure": "a calculated one from the Alexandria database"}, "values": {"mean_charges_e": {"Cs": 0.81, "Au": -0.78, "I": -0.79, "Cl": -0.86}, "mean_basin_volumes_Å3": {"Cs": 40.4, "Au": 51.3, "I": 59.3, "Cl": 41.1}}, "ground_state": {"method": "r²SCAN+rVV10", "program": "our DFT code", "energy_above_hull_meV_per_atom": 87, "magnetic_order": "none"}, "notes_on_the_results": {"notes": ["The basins leave out 3% of the cell, where the density is under 0.001 electrons per bohr³."]}, "run_times": {"this_property": ["Our DFT code, r²SCAN+rVV10 single point with Bader charges (12 atoms, 80 k-points): 20 s on 16 vCPUs (Intel Xeon)."]}}